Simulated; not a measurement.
{"formula": "NiHfCl6", "space_group": "P-31c", "property": "effective masses", "method": {"name": "r²SCAN+U+rVV10 without spin–orbit coupling or phonons, as the bare bands' conductivity masses, averaged over each edge's carriers at 300 K", "program": "The DFT code and BoltzTraP2 26.3.1"}, "notes": ["A carrier's mass is the harmonic mean over directions.", "The distance to the next band is the least at one k-point, among the states within 0.1 eV of the edge.", "The moments are held in their order, which a real crystal may have lost at 300 K. Another order, even of nearly the same energy, can halve or double a heavy mass.", "Values are capped at 50 mₑ. A heavier mass is only rough, and the interpolation's noise can make it far too light.", "These masses can depend strongly on the U, and with the same U two codes differed by a quarter in one of our tests. Real carriers in such a crystal may hop as small polarons, which are left out.", "Coordinates of k are in the reciprocal axes of the conventional cell.", "The remaining notes are on the crystal's structure and ground state.", "In our tests on five chlorides and bromides, the gap in r²SCAN with a U was up to 1.5 eV too narrow.", "r²SCAN+U+rVV10 can choose the wrong magnetic order, or give one to a crystal that really has none."], "caution": "Some of these results are doubtful; see the notes after them.", "structure": {"cell": {"a": 6.155, "c": 11.708}, "sites": [["Ni", "2a", 0, 0, 0.25], ["Hf", "2c", "1/3", "2/3", 0.25], ["Cl", "12i", 0.0165, 0.3287, 0.131]], "relaxed_in": "r²SCAN+U+rVV10 (U = 2.4 eV on Ni)", "starting_structure": "a calculated one, made by putting other elements into a structure from the Materials Project or the Crystallography Open Database and relaxing it with the learned potential PET-OMat"}, "values": {"electron_mass_mₑ": "over 50", "electron_masses_by_direction_mₑ": {"in the ab plane": "over 50", "along c": "over 50"}, "electron_density_of_states_mass_mₑ": 28, "effective_density_of_conduction_states_at_300_K_per_cm3": 3.7e+21, "conduction_bottom_at": "near k = (0.33, 0.33, 0.08)", "distance_to_the_next_conduction_band_of_its_spin_eV": 0.0, "hole_mass_mₑ": 7.7, "hole_masses_by_direction_mₑ": {"in the ab plane": 5.4, "along c": "over 50"}, "hole_density_of_states_mass_mₑ": 15, "effective_density_of_valence_states_at_300_K_per_cm3": 1.5e+21, "valence_top_at": "near k = (0.67, −0.33, 0.43)", "distance_to_the_next_valence_band_of_its_spin_eV": 0.0}, "ground_state": {"method": "r²SCAN+U+rVV10", "program": "dft", "energy_above_hull_meV_per_atom": 0, "magnetic_order": "antiferromagnetic"}, "notes_on_the_results": {"notes": ["Electrons, whose edge lies at a point near k = (0.33, 0.33, 0.08): 53 mₑ in the ab plane and 500 along c, with a harmonic mean of 76. Their density-of-states mass, with all bands and valleys, is 28.0 mₑ. At the edge's own wavevector, the next band of its spin lies 0.04 eV higher. Among the states within 0.1 eV of the edge, that vertical distance falls to zero.", "The valence band comes within 0.02 eV of its top at a point near k = (0.33, 0.33, 0.08) too.", "Holes, whose edge lies at a point near k = (0.67, −0.33, 0.43): 5.40 mₑ in the ab plane and 52 along c, with a harmonic mean of 7.70. Their band comes within 0.02 eV of that edge at a point near k = (0.33, 0.33, 0.08), where the gap counts as direct. Their density-of-states mass, with all bands and valleys, is 15.1 mₑ. At the edge's own wavevector, the next band of its spin lies 0.08 eV lower. Among the states within 0.1 eV of the edge, that vertical distance falls to zero."], "on_the_method": {"known_error": "We have no test on magnets or on bands as narrow as its electrons' and holes', whose masses depend strongly on the functional and the U, and whose real carriers often hop as small polarons."}}, "run_times": {"this_property": ["r²SCAN+U+rVV10 single point with band energies, 6 runs (16 atoms, 144 k-points, spin-polarised): from 19 s (bands at 2 k-points) to 4.7 min (bands at 320 k-points) on 16 vCPUs (Intel Xeon), summing to 11 min.", "BoltzTraP2, band interpolation and Boltzmann transport (16 atoms, 22 bands, 132 irreducible k-points): 10 s on 4 vCPUs (Intel Xeon).", "Together these used 2.9 vCPU-hours."]}}